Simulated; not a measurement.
{"step": "CH3NH* → CH3N* + H*", "face": "hexagonal MoSi₂(10-11)", "about": "Part of a network of reactions for the thermal atomic layer deposition of MoSi2 on itself. The slab was cut from the crystal at rev-vdW-DF2's lattice (a = 4.612, c = 6.600 Å), and is 6.8 Å thick, with its lowest 45% of atoms held and Si outermost. In rev-vdW-DF2 it had the lowest surface energy, by only 0.7%, of 24 endings of 6 low-index faces that aren't polar, each in its smallest cell, at chemical potentials midway between those of the film's equilibria with its two neighbouring solids. In rev-vdW-DF2's tests of this slab with Cl, CO and an adatom, a finer k-mesh than the energies' moved an energy of adsorption by up to 0.02 eV (1.5%), a wider cell (where the site was the same) by 0.02 eV (1.3%), and more held layers by 0.03 eV (2.0%), where the percentages are of those energies' mean size. The solid MoSi2 of a cycle's reactions is the usual form, against which this one's static energy is +0.028 eV an atom in rev-vdW-DF2. The film is taken to be this form of the crystal, though it may grow in another, or be amorphous.", "method": "Plane-wave PAW DFT in our DFT code. rev-vdW-DF2 made the structures and vibrations, from starts that learned potentials proposed, and r²SCAN+rVV10, optB88-vdW and RPBE are single points on those structures. optB88-vdW is close kin to rev-vdW-DF2, so their agreement shows little, and RPBE has no dispersion, so it binds large fragments too weakly. A star marks what is adsorbed. Each fragment is alone in its cell on a clean face, where a film that grows is crowded and rough. Energies are electronic, with no zero-point energy unless they say so. The slab is Mo18Si42, with its lowest 27 atoms held, in a cell of 1.07 nm² by 22.5 Å, with a dipole correction. Its k-mesh is 2×2 shifted for structures and 3×3 for energies, which are extrapolated from a Gaussian smearing of 0.2 eV. Each energy had a search for lower electronic states. rev-vdW-DF2's also tested for a magnet, and the other methods have spin only where it found one. Wavenumbers are with the slab held still, so by the reduced mass the stretch of a bond to one of its atoms is too low, by up to about half where that atom is much the lighter. Reactants and products are each at their lowest found, and apart, from runs that aren't among those timed here. Atoms count as bonded within 1.22 times the sum of their covalent radii plus 0.1 Å, and hollows of different stacking aren't told apart.", "search": "The learned potential PET-MAD began 18 scans and 40 guesses with the bonds half made, and refined the lowest, which it also tried at 24 other places. Another learned potential climbed from 32 copies of the lowest tops. DFT tried 4 of the lowest paths, and a lower one may exist. Moves between sites and conformers are taken to be faster than the step. One calculator jumped between all these structures, which is the likely cause of any warning on its trajectory's energy.", "known_errors": ["Against 15 barriers of small molecules on Ru, Rh, Ir and NiAl, derived from measurements (three are those of functionals that match molecular beams, one of them RPBE), the mean absolute error was 0.41 eV (46% of the mean size) in rev-vdW-DF2, 0.50 (55%) in r²SCAN+rVV10, 0.35 (39%) in optB88-vdW and 0.16 (18%) in RPBE. On average rev-vdW-DF2 put the 7 from the gas 0.56 eV (77%) too low, the 5 splittings on the surface 0.29 eV (31%) too low and the 3 recombinations 0.28 eV (22%) too high. In rev-vdW-DF2, 29 differences between them of over 0.2 eV (0.87 on average) were 58% off, and 86% had the right sign. So rev-vdW-DF2 missed our pass mark (0.2 eV and 25%, with differences under 50% off and 85% right in sign). RPBE met it. Trends between faces are barely tested. No measured case had a halogen, a precursor or a large ligand, or was on Mo or a silicide.", "A random 162 steps were searched again on PET-MAD alone, about three times as hard and from another seed. In rev-vdW-DF2 its top was over 0.1 eV lower (about 14% of a typical barrier) in 24, and that much higher in 11. Only 10 of the lower ones were converged saddles that lead to the products, and those were at most 0.5 eV lower.", "As a test of the program alone, VASP made r²SCAN+rVV10 single points on the same structures for 1099 steps of smaller fragments without spin. Its barriers differed from our DFT code's by a mean 0.004 eV (0.6% of their mean size), and by at most 0.03."], "outcome": "The top is a saddle that was converged on DFT's forces, with a negative curvature along its mode. DFT relaxations from its two sides gave the structures before and after it. Those could stop at 0.05 eV/Å, so either may be a shelf and no true minimum.", "top_above_the_reactants_eV": {"rev-vdW-DF2": 1.21, "r²SCAN+rVV10": 1.37, "optB88-vdW": 1.24, "RPBE": 1.3, "range": "0.16 eV, 13% of their mean size (0.16 eV without RPBE)"}, "reaction_energy_eV": {"rev-vdW-DF2": 0.06, "r²SCAN+rVV10": 0.12, "optB88-vdW": 0.03, "RPBE": 0.15, "range": "0.12 eV, of values near zero (0.09 eV without RPBE)", "signs": "too near zero to tell"}, "rates": {"about": "By transition-state theory, at kT/h over the highest in free energy of the top and the two sides, with no tunnelling, diffusion or count of equivalent paths. Where two fragments meet, a constant is per site, and is to be multiplied by both coverages. The adsorbate's atoms vibrate harmonically on a rigid slab, with imaginary modes and those under 50 cm⁻¹ raised to that, which understates the entropy of what is loosely bound.", "°C": [200, 300, 400], "forward": {"rev-vdW-DF2_zero_point_change_to_the_top_eV": -0.24, "rev-vdW-DF2_prefactor_over_the_top_at_300_°C_per_s": "1.4e+13", "log10_rate_constant_per_s": {"rev-vdW-DF2": [2.8, 4.7, 6.0], "r²SCAN+rVV10": [1.0, 3.2, 4.8], "optB88-vdW": [2.4, 4.3, 5.7], "RPBE": [1.8, 3.9, 5.3], "range": [1.8, 1.5, 1.2], "range_without_RPBE": [1.8, 1.5, 1.2]}}, "backward": {"rev-vdW-DF2_zero_point_change_to_the_top_eV": -0.1, "rev-vdW-DF2_prefactor_over_the_top_at_300_°C_per_s": "1.8e+13", "log10_rate_constant_per_s": {"rev-vdW-DF2": [2.1, 4.1, 5.5], "r²SCAN+rVV10": [0.9, 3.1, 4.7], "optB88-vdW": [1.3, 3.4, 5.0], "RPBE": [2.0, 4.1, 5.5], "range": [1.2, 1.0, 0.8], "range_without_RPBE": [1.2, 1.0, 0.8]}}}, "in_rev-vdW-DF2": {"apart": {"CH3NH*": "N to 1 Mo and 1 Si", "CH3N*": "N to 1 Mo and 2 Si", "H*": "H to 1 Mo and 1 Si"}, "along_the_path": {"before": {"eV_against_the_top_on_the_structures_mesh": -1.2, "parting_N5–H6_Å": 1.03, "bonded": "N to 1 Mo and 1 Si"}, "top": {"eV_against_the_top_on_the_structures_mesh": 0.0, "parting_N5–H6_Å": 1.6, "bonded": "N to 1 Mo and 1 Si; H to 1 Mo"}, "after": {"eV_against_the_top_on_the_structures_mesh": -0.66, "parting_N5–H6_Å": 2.75, "bonded": "N to 1 Mo and 1 Si; H to 1 Mo and 1 Si"}}, "at_the_top": {"bonds_to_the_slab_Å": {"N5–Si(s)": [1.76], "N5–Mo(s)": [2.15], "H6–Mo(s)": [2.13]}, "own_bonds_Å": {"C1–H2": 1.1, "C1–H3": 1.1, "C1–H4": 1.1, "C1–N5": 1.46}, "bader_charge_e": -1.14, "bader_charges_e": {"C1": 0.34, "H2": 0.0, "H3": 0.01, "H4": 0.02, "N5": -1.47, "H6": -0.04}, "work_function_eV": {"clean": 5.07, "with_it": 4.69}, "d_band_centre_of_the_bonded_atoms_when_clean_eV": -0.19, "largest_move_of_a_slab_atom_Å": 0.39, "wavenumbers_cm-1": "1300i 118 175 212 291 346 528 551 1006 1063 1091 1112 1391 1420 1433 2886 2948 2960", "structure_Å": "C1 0.00 0.00 1.91; H2 -0.48 -0.73 2.59; H3 1.10 -0.13 1.96; H4 -0.23 1.02 2.26; N5 -0.44 -0.18 0.53; H6 0.38 -1.44 -0.01; Mo(s) 0.33 0.92 -1.15; Si(s) -2.10 -0.56 0.06; Mo(s) 1.68 -1.93 -1.63"}}, "run_times": ["a search for a fragment's poses with the learned potential PET-MAD (66 atoms): 175 s on 16 vCPUs (Intel Xeon).", "a search for a step's saddles with the learned potential PET-MAD (66 atoms): 802 s on 16 vCPUs (Intel Xeon).", "rev-vdW-DF2 search for a saddle and its ends in our DFT code, with the learned potential PET-MAD choosing the steps, 2 runs (66 atoms): 206 to 880 s each on 16 vCPUs (AMD EPYC, Intel Xeon).", "rev-vdW-DF2 relaxation of a slab in our DFT code (60 atoms): 35 s on 16 vCPUs (Intel Xeon).", "rev-vdW-DF2 single point on a slab in our DFT code, with a search for lower electronic states, 3 runs (60 to 66 atoms): 17 to 202 s each on 16 vCPUs (AMD EPYC).", "r²SCAN+rVV10 single point on a slab in our DFT code, with a search for lower electronic states, 2 runs (60 to 66 atoms): 61 to 320 s each on 16 vCPUs (AMD EPYC, Intel Xeon).", "optB88-vdW single point on a slab in our DFT code, with a search for lower electronic states, 2 runs (60 to 66 atoms): 47 to 101 s each on 16 vCPUs (Intel Xeon).", "RPBE single point on a slab in our DFT code, with a search for lower electronic states, 2 runs (60 to 66 atoms): 34 to 41 s each on 16 vCPUs (Intel Xeon).", "searches for saddles and their ends with a learned potential, and not DFT (66 atoms): 13 s on one shared H100.", "rev-vdW-DF2 force constants of an adsorbate by finite differences in our DFT code (66 atoms): 749 s on 16 vCPUs (Intel Xeon)."]}